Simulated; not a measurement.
{"formula": "GeTa2O6", "space_group": "Cc", "property": "point defect", "of": {"defect": "Ge vacancy"}, "method": {"name": "r²SCAN supercell at one k-point, searched from several starting structures in PBEsol, corrected for its size, and set against HSE06's band edges", "program": "VASP 6.6.1, with our DFT code for the band edges and the permittivity, and pydefect 0.10.1 for the correction", "known_error": "This sort of defect wasn't checked systematically, but donors' levels deeper than 0.1 eV were 0.4 eV from measured ones on average, and anion vacancies' 0.6 eV, and localised holes were up to 0.8 eV too deep; formation energies were 0.5 eV off for Schottky and Frenkel pairs, nearly all in halides, and a like calculation of neutral oxygen vacancies was 0.8 eV off."}, "notes": ["Charges from +2 to −2 were calculated, in a supercell of 72 atoms whose images lie 10.4 Å apart. There, at one mean-value k-point, away from Γ, VASP relaxed 34 defect structures with PBEsol, and then, with r²SCAN, the best at each charge that the defect held. A relaxation stops, often at its first step in the second functional, once it is predicted to gain under 4 meV more in the first or 8 meV in the second, and that gain is counted. One that runs out of steps may have up to 50 meV left. The size correction (after Kumagai and Oba) uses a static permittivity of 20 to 45 by axis.", "At a charge of 0 or above, the vacancy's holes can bond the anions around it in many ways. So further starting structures brought those anions together, or moved one towards the empty site. The most promising new structures, if any, were also relaxed in r²SCAN, and count where it finds them clearly lower. A still lower one isn't ruled out.", "In such a compound of Ta, HSE06's gap may be too wide as well as too narrow, and the levels' depths err with it. The edges' error also passes into the formation energies of charged states, and of those with a shallow or localised carrier.", "The remaining notes are on the crystal's structure and ground state.", "The gap in r²SCAN is typically 20 to 30% too narrow, by our tests."], "caution": "Some of these results are doubtful; see the notes after them.", "structure": {"cell": {"a": 16.9, "b": 4.856, "c": 5.547, "beta": 90.03}, "sites": [["Ge", "4a", 0, 0.1912, 0], ["Ta", "4a", 0.1637, 0.2474, 0.3718], ["Ta", "4a", 0.3268, 0.2544, 0.0341], ["O", "4a", 0.0618, 0.0775, 0.2991], ["O", "4a", 0.1348, 0.4578, 0.6354], ["O", "4a", 0.2103, 0.0627, 0.0495], ["O", "4a", 0.2738, 0.436, 0.3448], ["O", "4a", 0.3502, 0.044, 0.7607], ["O", "4a", 0.4235, 0.4244, 0.0804]], "relaxed_in": "r²SCAN", "starting_structure": "a guess, made by putting other elements into another crystal's structure, and relaxing or resizing it with learned potentials"}, "values": {"host_band_gap_eV": 3.3, "stable_charges": null, "transition_levels": [{"charges": "+2/+1", "above_valence_band_eV": null, "below_conduction_band_eV": null}, {"charges": "+1/-1", "above_valence_band_eV": null, "below_conduction_band_eV": null}, {"charges": "-1/-2", "above_valence_band_eV": 1.23, "below_conduction_band_eV": 2.07, "kind": "hole localised at the defect"}], "formation_energy_with_fermi_level_at_valence_band_top_eV": {"+2": 1.24, "+1": null, "0": 2.61, "-1": 3.09, "-2": 4.32}, "formation_energy_with_fermi_level_in_mid_gap_eV": 1.02, "growth_for_these_energies": {"favours_the_defect": "most", "chemical_potentials_from_elements_at_0_K_eV": {"Ge": 0.0}, "in_equilibrium_with": ["the phases into which the crystal would decompose, in its place", "elemental Ge"]}, "unpaired_electrons": {"+2": 0, "-1": 1, "-2": 0}}, "ground_state": {"method": "r²SCAN", "program": "our DFT code", "energy_above_hull_meV_per_atom": 18, "magnetic_order": "none"}, "notes_on_the_results": {"notes": ["Aligned by the mean electrostatic potential, HSE06's valence-band top lies 0.33 eV below r²SCAN's, and its conduction-band bottom 0.34 eV above r²SCAN's, whose gap is 2.63 eV with the supercell's settings. These values leave out spin–orbit coupling, which narrows the ground state's gap by 0.05 eV. Unless it is said below, a deep level stays put while those edges move, so its depth changes by that edge's shift.", "The level (+1/−1) isn't settled: at a charge of +1, its electron might trap itself in so polar a crystal, and no distortion that would trap it was calculated. Whatever that state's energy, the charges +2 and 0 cross 0.69 eV above the valence-band top and 2.61 eV below the conduction-band bottom. At the level (−1/−2) the hole is localised on a single Ge (one with 3 O neighbours). Its energy is taken from the orbital that it empties, in the distorted cell with that orbital filled, since r²SCAN would spread it out, and moves with the valence-band top from r²SCAN to HSE06. In our tests holes that spread this far over their neighbours came out 0.2 to 0.3 eV too deep in a cell of the usual size.", "At a charge of −2, its 3 nearest O (at first 1.88 to 2.04 Å away) move about 0.15 Å outwards. At a charge of +2, its 3 nearest O (at first 1.88 to 2.04 Å away) move by up to 0.5 Å outwards. At a charge of −1 the defect has the localised hole. 47% of its orbital is on one Ge, with 24% in all on three O nearby. The Ge's 3 bonds to O, of 1.88 to 1.95 Å, shorten by between 0.10 and 0.13 Å. The Ge moves 0.26 Å relative to those neighbours.", "At a charge of 0 it or the atoms near it can rearrange, but the best such structure that was found misses being stable by 0.14 eV where it comes nearest: its 3 nearest O (at first 1.88 to 2.04 Å away) move by up to 0.5 Å outwards.", "These energies put the crystal 18 meV per atom above its competing phases of other formulas, which is within the functional's error, so it is taken as level with them, which narrows the chemical potentials' range or fixes them.", "The following capture's numbers are only for information, and aren't settled, since the carrier is loosely trapped, and in GaN such a one's emission came out 0.8 eV too low. At a charge of −1 the defect can capture an electron from the conduction-band bottom, which frees 2.07 eV. The atoms then move, by 2.8 amu^½ Å in mass-weighted distance, and give 0.96 eV to phonons, so the emission peaks at 1.11 eV. Of that relaxation, 0.28 eV is the correction for the cell's size, mostly for the ions' polarisation beyond it. The motion and its forces are only those within the cell. By the forces that set off that motion, the phonons' mean energy is 72 meV, and so the Huang–Rhys factor is 13. That makes the band 0.62 eV wide at half its height in the cold, and 0.66 eV at 300 K. The two states' parabolas cross 0.32 eV up, which is the classical barrier to capture without light. Any error in HSE06's gap passes into these energies.", "These further numbers aren't settled. A state at a charge of +1 isn't counted, since this method can't put a further, loosely held hole on the same footing as the trapped first one. If it is counted, then by r²SCAN's own states, at +2, +1, 0, −1 and −2, without the trapped one, (+2/+1) lies 0.69 eV above the valence-band top, and (+1/0) lies 0.69 eV above the valence-band top.", "There is only a bound on the energy at a charge of +1, so the levels on either side aren't settled. By this method a hole also traps itself in the perfect crystal, by 0.78 eV, so no more than the rest of its depth binds it to the defect.", "These numbers aren't settled, and are only for information. The charges that came out stable are +2, −1 and −2. With the Fermi level at the valence-band top, the formation energy came out at 4.44 eV or less at a charge of +1. A bound isn't a run's energy, but that of the next charge with a weakly bound carrier added. Counted from the valence-band top, the runs put the level (+2/−1) at 0.62 eV.", "O₂ is taken as no richer than at 1000 K and 1 bar, and all else is at 0 K. With the Fermi level less than 1.14 eV below the conduction-band bottom its energy is below zero, so it would form until it had pushed the Fermi level back."]}, "run_times": {"this_property": ["Our DFT code, r²SCAN single point (18 atoms, 36 k-points): 17 s on 4 vCPUs (Intel Xeon).", "Our DFT code, HSE06 single point with band energies (18 atoms, 36 k-points, bands at 3 k-points): 93 s on 16 vCPUs (Intel Xeon).", "Our DFT code, r²SCAN single point with band energies (18 atoms, 100 k-points, bands at 4 k-points): 64 s on 4 vCPUs (Intel Xeon).", "Our DFT code, r²SCAN DFPT Γ-point phonons, permittivity and Born charges with their ground state (18 atoms, 72 k-points, further k-points of its own for the field's response): 71 s on 16 vCPUs (AMD EPYC).", "pydefect, finite-size charge corrections, 35 runs: 1 to 4 s each on 4 vCPUs, summing to 83 s.", "Its runs, timed or not, include those on the perfect crystal, and any on an element, but not those behind its hull of competing phases."]}}